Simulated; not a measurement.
{"formula": "Cs2Pb2Ti2O7", "space_group": "P-3m1", "property": "spin–orbit splittings at the band edges", "method": {"name": "r²SCAN with spin–orbit coupling", "program": "dft", "known_error": "In our tests on 11 semiconductors with no atom heavier than tellurium, r²SCAN's split-off energies were typically 5% under the measured ones (in Carrier and Wei, arXiv:cond-mat/0403409), while its gaps are usually too narrow, and its spin splittings have had only one test against measurement (Sakano et al., arXiv:1205.3005)."}, "notes": ["The bands, and so the gap, were made self-consistent with spin–orbit coupling, with no atom moved.", "The crystal has an inversion, which with time reversal keeps every level twofold, so no band's spins are split.", "The remaining notes are on the crystal's structure and ground state.", "In a wide-gap oxide of Ti, V, Nb, Ta, Mo or W, the gap in r²SCAN is typically 0 to 15% below the measured edge of absorption, by our tests.", "With spin–orbit coupling a gap in r²SCAN is usually too narrow, so it needn't be nearer the real one than the gap without."], "values": {"r²SCAN_gap_without_the_coupling_eV": 3.85, "r²SCAN_gap_with_the_coupling_eV": 3.66, "valence_top_at": "Γ", "conduction_bottom_at": "A", "valence_spin_splitting_meV": 0, "valence_spin_splitting_coefficient_α_eV_Å": 0, "conduction_spin_splitting_meV": 0, "conduction_spin_splitting_coefficient_α_eV_Å": 0}, "structure": {"cell": {"a": 6.086, "c": 8.642}, "sites": [["Cs", "2d", "1/3", "2/3", 0.4082], ["Pb", "2d", "1/3", "2/3", 0.8685], ["Ti", "2c", 0, 0, 0.2132], ["O", "1a", 0, 0, 0], ["O", "6i", 0.163, 0.837, 0.7208]], "relaxed_in": "r²SCAN", "starting_structure": "a guess, made by putting other elements into another crystal's structure, and relaxing or resizing it with learned potentials"}, "ground_state": {"method": "r²SCAN", "program": "dft", "energy_above_hull_meV_per_atom": 0, "magnetic_order": "none"}, "notes_on_the_results": {"notes": ["Without the coupling, the valence edge at Γ has three levels within 293 meV. With it, the second pair of levels there lies 294 meV lower than the first, and the third 322 meV lower. The closest fit to one threefold level has a split-off energy of 29 meV. That doesn't count as a value, since the fit misses one of the levels by 19 meV.", "Without the coupling, the conduction edge isn't a threefold level that lies clear of the other bands, so it gets no split-off energy."]}, "run_times": {"this_property": ["r²SCAN+SOC single point with band energies (13 atoms, 36 k-points, with a search for the band edges over many further k-points): 12 s on 16 vCPUs (AMD EPYC)."]}}